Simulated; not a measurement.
{"formula": "AgScSeS", "space_group": "R3m", "property": "infrared spectrum", "method": {"name": "r²SCAN, from the harmonic vibrations at Γ and the Born charges", "program": "dft", "known_error": "In our tests of r²SCAN on 200 measured infrared and Raman lines of 41 crystals, half of the frequencies were within 1.6% and nine in ten within 7%, soft ones worst, but no intensity was compared with a measurement."}, "notes": ["By symmetry, the optical modes are 3A1 + 3E, seen in both Raman and infrared spectra.", "Only a few kinds of bond are examined in naming a mode's motion, so it may also stretch others.", "The lines are at their harmonic, transverse frequencies. Stability away from Γ wasn't calculated. Intensities are areas, averaged over directions and for a mole of the formula as it's written. A relative one has the largest as 100. Brackets give the direction of the field that is absorbed. Only the main shares of the kinetic energy are given.", "The remaining notes are on the crystal's structure and ground state.", "r²SCAN puts Cu's and Ag's filled d levels too high, so such a compound's gap is typically 0.6 to 1.1 eV too narrow, and can close."], "values": {"infrared_active_lines": 6, "strongest_line_cm-1": 237, "its_intensity_km_per_mol": 1193, "total_intensity_km_per_mol": 1859, "highest_polar_longitudinal_frequency_cm-1": 370, "lines": [{"frequency_cm-1": 50, "symmetry": "E (⊥ c)", "relative_intensity": 1, "raman_active": true, "kinetic_energy": "Ag 57%, Sc 19%"}, {"frequency_cm-1": 145, "symmetry": "E (⊥ c)", "relative_intensity": 28, "raman_active": true, "kinetic_energy": "Se 60%, Sc 25%"}, {"frequency_cm-1": 151, "symmetry": "A1 (∥ c)", "relative_intensity": 2, "raman_active": true, "kinetic_energy": "Ag 52%, Se 44%"}, {"frequency_cm-1": 237, "symmetry": "E (⊥ c)", "relative_intensity": 100, "raman_active": true, "kinetic_energy": "S 60%, Sc 40%", "motion": "stretches Sc–S"}, {"frequency_cm-1": 243, "symmetry": "A1 (∥ c)", "relative_intensity": 4, "raman_active": true, "kinetic_energy": "Sc 52%, Se 27%, S 16%"}, {"frequency_cm-1": 344, "symmetry": "A1 (∥ c)", "relative_intensity": 21, "raman_active": true, "kinetic_energy": "S 72%, Sc 27%", "motion": "stretches Sc–S and Ag–S"}]}, "structure": {"cell": {"a": 3.856, "c": 20.85}, "sites": [["Ag", "3a", 0, 0, 0], ["Sc", "3a", 0, 0, 0.1557], ["Se", "3a", 0, 0, 0.4111], ["S", "3a", 0, 0, 0.8835]], "relaxed_in": "r²SCAN", "starting_structure": "a calculated one, made by putting other elements into a structure from the Materials Project or the Crystallography Open Database and relaxing it with the learned potential PET-OMat"}, "ground_state": {"method": "r²SCAN", "program": "dft", "energy_above_hull_meV_per_atom": 16, "magnetic_order": "none"}, "notes_on_the_results": {"notes": ["The Born charges, as means over directions and each element's atoms, are 1.13 for Ag, 3.85 for Sc, −2.50 for Se and −2.48 for S. A line's dipole needn't follow from the mean Born charges, since their principal values run from 2.60 to 4.47 for Sc and from −2.83 to −1.82 for Se."]}, "run_times": {"this_property": ["r²SCAN DFPT Γ-point phonons, permittivity and Born charges with their ground state (4 atoms, 196 k-points, further k-points of its own for the field's response): 27 s on 4 vCPUs (AMD EPYC 9R45)."]}}